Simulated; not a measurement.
{"formula": "Rh4PtGa", "space_group": "Cmmm", "property": "plasma frequency and Fermi velocity", "method": {"name": "r²SCAN", "program": "The DFT code and BoltzTraP2 26.3.1", "known_error": "In our tests on 28 metals, its plasma frequencies missed the measured ones by 13% in the median and were mostly too high, most of all in the magnets Fe and FeSn, at 1.7 and 2.6 times the measured."}, "notes": ["BoltzTraP2 interpolated the bands from 1017 irreducible k-points. The sums over the Fermi surface are at 300 K, without spin–orbit coupling. The plasma frequency is Drude's, unscreened. All electrons are taken to have one mean free path λ, which isn't calculated. Correlations that make electrons heavier are left out."], "values": {"plasma_frequency_eV": 4.81, "rms_fermi_velocity_1e5_m_per_s": 3.4, "resistivity_times_mean_free_path_1e-16_ohm_m2": 7.84, "lowest_plasma_frequency_eV": 3.8, "highest_plasma_frequency_eV": 5.26, "resistivity_times_mean_free_path_along_best_axis_1e-16_ohm_m2": 6.66, "resistivity_times_mean_free_path_along_worst_axis_1e-16_ohm_m2": 11.7}, "structure": {"cell": {"a": 3.822, "b": 11.427, "c": 3.854}, "sites": [["Rh", "4i", 0, 0.3294, 0], ["Rh", "4j", 0, 0.1666, 0.5], ["Pt", "2a", 0, 0, 0], ["Ga", "2c", 0.5, 0, 0.5]], "relaxed_in": "r²SCAN", "starting_structure": "a calculated one from the Alexandria database"}, "ground_state": {"method": "r²SCAN", "program": "dft", "energy_above_hull_meV_per_atom": 41, "magnetic_order": "none"}, "notes_on_the_results": {"notes": ["The plasma frequency is 5.26 eV along c, 5.23 along a and 3.80 along b, with a root mean square of 4.81. On their own k-mesh, these sums have 1.07 states per eV and atom at the Fermi level.", "The resistivity times λ is 6.66 × 10⁻¹⁶ Ω m² along c, 6.79 along a and 11.7 along b, with a harmonic mean of 7.84."]}, "run_times": {"this_property": ["r²SCAN single point with band energies, 3 runs (6 atoms, 540 k-points): from 17 s (bands at 156 k-points) to 31 s (bands at 320 k-points) on 4 vCPUs (AMD EPYC), summing to 73 s.", "r²SCAN single point with band energies, 2 runs (6 atoms, 540 k-points): 8 s (bands at 375 k-points) and 15 s (bands at 1,017 k-points) on 16 vCPUs (AMD EPYC).", "BoltzTraP2, band interpolation and Boltzmann transport, 3 runs (6 atoms): from 3 s (7 bands, 156 irreducible k-points) to 8 s (8 bands, 1,017 irreducible k-points) on 4 vCPUs (AMD EPYC), summing to 16 s.", "Together these used 12 vCPU-minutes."]}}